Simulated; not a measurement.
{"material": "Ccce AuSn₄(010) on P6₃/mmc Ti₂GaC(0001)", "family": "joints between two conductors", "design": {"substrate": "Ti2GaC", "film": "AuSn4", "fit": 1}, "method": "One abrupt interface between two stoichiometric slabs in vacuum, at 0 K, with the film strained to the substrate. Indices are on the axes of each space group's standard setting. Each crystal was relaxed beforehand in r²SCAN+rVV10 in VASP. The learned potential PET-MAD ranked its faces and endings, and with D3 chose the arrangement, and but for magnetic metals and some other magnets set the film's thinning and inner displacements and each slab's far face, which DFT holds as they are. r²SCAN+rVV10 in our DFT code (PAW, 480 eV, dipole correction) relaxed up to 6 Å on each side of the interface, and the same atoms of each slab alone, for up to three pairs of endings. The values are those of the pair with the highest work of separation less the cost of its two cuts, which is the potential's less what the bare slabs gain in DFT.", "check_against_measurements": {"summary": "The works were compared with published values for 30 pairs. The 6 pairs of solid elements, whose values rest on estimated surface energies, were 0.27 J/m² off (root mean square), but the 24 of a metal on a carbide, nitride or boride, mostly measured as liquid drops and then raised by 28% (the median by which the solid metals' calculated surface energies exceed their liquids' measured surface tensions), were 1.3 J/m² too high on average, and their differences hardly beat predicting none (1.15 against 1.26 J/m²). The work functions of 41 faces, nearly all of elements, were 0.31 eV off, and 0.11 eV too low on average. Works between other compounds, and the distance, are unchecked. About a fifth of the library was added after this comparison: most of its magnets, ordered alloys and semimetals, every crystal of over 24 atoms, and those with Pr, Nd or a noble gas.", "properties": {"work of separation": {"bar": "missed, with an error in a change of 1.18 J/m², against a bar of 0.45 and 1.44 for predicting no change", "least_change_taken_as_resolved": "1.45 J/m²"}, "contact potential": {"bar": "missed, with an error in a change of 0.41 eV, against a bar of 0.30 and 0.82 for predicting no change", "least_change_taken_as_resolved": "0.45 eV"}}}, "warnings": ["Nothing tests how far the two crystals would react in time, or whether this interface could be grown. Other faces, endings or oxygen contents can give very different values."], "caution": "Some of these results are doubtful; see the notes after them.", "substrate": {"formula": "Ti2GaC", "space_group": "P6_3/mmc", "lattice_lengths_A": [3.064, 3.064, 13.316], "face": "(0001)", "cells_in_the_ending": 1, "outer_planes_before_relaxing": "Ti, C at 1.1 Å, Ti at 2.3 Å", "on_the_relaxed_bare_face": "each element's outermost atom lies at a depth of 0.0 Å for Ti, 1.1 Å for C and 4.5 Å for Ga", "bare_work_function_eV": 4.84}, "film": {"formula": "AuSn4", "space_group": "Ccce", "lattice_lengths_A": [6.533, 11.803, 6.516], "face": "(010)", "cells_in_the_ending": 1, "outer_planes_before_relaxing": "Au, Sn₄ at 1.5 Å (the cut goes through a plane of Au₂, and leaves it partly filled, with Au)", "on_the_relaxed_bare_face": "each element's outermost atom lies at a depth of 0.0 Å for Sn and 1.3 Å for Au", "note": "The lattice lengths are the unstrained crystal's, and the bare levels the strained film's.", "bare_work_function_eV": 4.21}, "fit": "3 cells of AuSn₄(010) on 15 of Ti₂GaC(0001), with [101] along [11-20], in 122.0 Å² and 180 atoms; the film is strained by −0.4% and −4.1% in the plane and +2.7% along its normal", "values": {"work_of_separation_J_per_m2": 3.43, "shortest_distance_across_A": 2.8, "contact_potential_eV": -0.63}, "standard_errors": {}, "definitions": {"work_of_separation_J_per_m2": "The energy to part the interface into two relaxed slabs, with the film still strained.", "shortest_distance_across_A": "The shortest distance between an atom of the substrate and one of the film.", "contact_potential_eV": "The film's work function less the substrate's, on the bare faces that join."}, "search": ["the learned potential PET-MAD, with D3's dispersion, relaxed 32 placings of 2 pairs of endings, and has a work of separation of 3.71 J/m² for this one", "Ti₂GaC ends, before relaxing and in one cell of its face, in Ti, C at 1.1 Å, Ti at 2.3 Å", "AuSn₄ ends, before relaxing and in one cell of its face, in Au, Sn₄ at 1.5 Å (the cut goes through a plane of Au₂, and leaves it partly filled, with Au)"], "other_endings": [], "bonding": "shortest distance across 2.80 Å (Au–Ti, the film's atom first); contacts within 1.17 times their covalent radii and 0.7 Å of both atoms' shortest: Au–Ti 7.4 per nm² at 2.80–2.92 Å, Sn–Ti 29.5 per nm² at 2.86–3.03 Å", "structure": {"cell_A": [[-9.193, 0.0, 0.0], [4.597, -13.269, 0.0], [0.0, 0.0, 36.0]], "symbols": "Ga Ti C Ti Ga Ti C Ti Ga Ti C Ti Ga Ti C Ti Ga Ti C Ti Ga Ti C Ti Ga Ti C Ti Ga Ti C Ti Ga Ti C Ti Ga Ti C Ti Ga Ti C Ti Ga Ti C Ti Ga Ti C Ti Ga Ti C Ti Ga Ti C Ti Ga Ti C Ti Ga Ti C Ti Ga Ti C Ti Ga Ti C Ti Ga Ti C Ti Ga Ti C Ti Ga Ti C Ti Ga Ti C Ti Ga Ti C Ti Ga Ti C Ti Ga Ti C Ti Ga Ti C Ti Ga Ti C Ti Ga Ti C Ti Ga Ti C Ti Au Sn Sn Sn Sn Sn Sn Sn Sn Au Au Sn Sn Sn Sn Sn Sn Sn Sn Au Au Sn Sn Sn Sn Sn Sn Sn Sn Au Au Sn Sn Sn Sn Sn Sn Sn Sn Au Au Sn Sn Sn Sn Sn Sn Sn Sn Au Au Sn Sn Sn Sn Sn Sn Sn Sn Au", "substrate_atoms": 120, "positions_from_the_learned_potential_A": [[-3.06, -8.85, 6.52], [-1.53, -9.73, 8.64], [-3.07, -10.62, 9.8], [-3.07, -8.85, 10.94], [-1.53, -9.73, 13.1], [-3.06, -8.84, 15.26], [-3.06, -10.61, 16.41], [-1.51, -9.73, 17.55], [-4.6, -6.19, 6.52], [-3.07, -7.08, 8.64], [-4.6, -7.96, 9.8], [-4.6, -6.19, 10.94], [-3.06, -7.08, 13.1], [-4.6, -6.2, 15.26], [-4.6, -7.97, 16.42], [-3.07, -7.09, 17.56], [-6.13, -3.54, 6.52], [-4.6, -4.42, 8.64], [-6.13, -5.31, 9.8], [-6.13, -3.54, 10.94], [-4.6, -4.42, 13.1], [-6.13, -3.54, 15.25], [-6.13, -5.31, 16.4], [-4.6, -4.43, 17.55], [-7.66, -0.89, 6.52], [-6.13, -1.77, 8.64], [-7.66, -2.65, 9.8], [-7.66, -0.88, 10.94], [-6.13, -1.77, 13.1], [-7.66, -0.89, 15.26], [-7.66, -2.66, 16.41], [-6.13, -1.77, 17.53], [0.0, -8.85, 6.52], [1.53, -9.73, 8.64], [-0.0, -10.62, 9.8], [-0.0, -8.85, 10.94], [1.53, -9.73, 13.1], [-0.0, -8.84, 15.25], [0.0, -10.62, 16.4], [1.53, -9.74, 17.54], [-1.53, -6.19, 6.52], [-0.0, -7.08, 8.64], [-1.53, -7.96, 9.8], [-1.53, -6.19, 10.94], [-0.0, -7.08, 13.1], [-1.54, -6.19, 15.26], [-1.53, -7.96, 16.42], [0.01, -7.05, 17.53], [-3.06, -3.54, 6.52], [-1.53, -4.42, 8.64], [-3.07, -5.31, 9.8], [-3.07, -3.54, 10.94], [-1.53, -4.42, 13.1], [-3.06, -3.54, 15.26], [-3.07, -5.31, 16.42], [-1.55, -4.41, 17.56], [-4.6, -0.89, 6.52], [-3.07, -1.77, 8.64], [-4.6, -2.65, 9.8], [-4.6, -0.88, 10.94], [-3.06, -1.77, 13.1], [-4.6, -0.88, 15.25], [-4.6, -2.66, 16.4], [-3.07, -1.76, 17.53], [-1.53, -11.5, 6.52], [-0.0, -12.38, 8.64], [-6.13, -0.0, 9.8], [-1.53, -11.5, 10.94], [-0.0, -12.38, 13.1], [-1.53, -11.5, 15.25], [-1.53, -13.27, 16.4], [0.0, -12.38, 17.52], [-6.13, -8.85, 6.52], [-4.6, -9.73, 8.64], [3.06, -10.62, 9.8], [3.06, -8.85, 10.94], [-4.6, -9.73, 13.1], [-6.13, -8.85, 15.25], [3.07, -10.62, 16.4], [-4.6, -9.75, 17.55], [1.53, -6.19, 6.52], [-6.13, -7.08, 8.64], [1.53, -7.96, 9.8], [1.53, -6.19, 10.94], [-6.13, -7.08, 13.1], [1.53, -6.19, 15.25], [1.53, -7.97, 16.4], [-6.14, -7.09, 17.54], [0.0, -3.54, 6.52], [1.53, -4.42, 8.64], [-0.0, -5.31, 9.8], [-0.0, -3.54, 10.94], [-7.66, -4.42, 13.1], [-0.0, -3.53, 15.26], [-0.0, -5.3, 16.41], [-7.66, -4.42, 17.53], [-1.53, -0.89, 6.52], [-0.0, -1.77, 8.64], [-1.53, -2.65, 9.8], [-1.53, -0.88, 10.94], [-0.0, -1.77, 13.1], [-1.53, -0.89, 15.26], [-1.53, -2.65, 16.42], [0.0, -1.77, 17.56], [1.53, -11.5, 6.52], [3.06, -12.38, 8.64], [-3.07, -0.0, 9.8], [1.53, -11.5, 10.94], [3.06, -12.38, 13.1], [1.54, -11.5, 15.25], [1.54, -13.27, 16.4], [3.07, -12.38, 17.53], [-4.6, -11.5, 6.52], [-3.07, -12.38, 8.64], [-0.0, -0.0, 9.8], [-4.6, -11.5, 10.94], [-3.06, -12.38, 13.1], [-4.59, -11.5, 15.25], [-9.19, -0.0, 16.41], [-3.06, -12.37, 17.53], [-4.54, -5.44, 29.48], [-2.01, -5.55, 28.82], [-7.06, -5.34, 28.82], [0.16, -7.34, 28.83], [-0.04, -3.55, 28.84], [-3.01, -5.44, 26.04], [-6.05, -5.43, 26.04], [0.06, -6.94, 25.92], [0.07, -3.92, 25.93], [-6.83, -3.23, 24.38], [2.36, -7.65, 24.39], [0.07, -8.48, 22.79], [0.07, -2.56, 22.76], [-1.43, -5.53, 22.76], [1.61, -5.52, 22.63], [0.07, -8.7, 19.88], [0.02, -3.61, 19.96], [-1.54, -6.19, 19.91], [-4.69, -6.23, 19.89], [1.57, -6.12, 19.83], [0.06, -1.02, 29.48], [-6.61, -1.13, 28.82], [-2.46, -0.92, 28.82], [-4.44, -2.92, 28.83], [-0.04, -12.39, 28.84], [-7.6, -1.01, 26.04], [-1.45, -1.01, 26.04], [-4.53, -2.52, 25.92], [0.07, -12.77, 25.93], [2.36, -12.07, 24.38], [-2.23, -3.23, 24.39], [-4.49, -3.8, 22.69], [0.06, -11.45, 22.64], [-6.15, -0.99, 22.63], [-2.84, -0.98, 22.65], [-6.15, -3.54, 19.96], [1.56, -11.55, 19.93], [-7.61, -0.81, 19.96], [-3.12, -3.45, 19.94], [-4.61, -0.89, 19.75], [0.06, -9.87, 29.48], [2.58, -9.97, 28.82], [-2.46, -9.76, 28.82], [-4.44, -11.77, 28.83], [-4.63, -7.97, 28.84], [1.59, -9.86, 26.04], [-1.45, -9.85, 26.04], [-4.53, -11.36, 25.92], [-4.53, -8.34, 25.93], [-2.24, -7.65, 24.38], [-2.23, -12.07, 24.39], [-4.51, -12.63, 22.62], [-4.55, -6.8, 22.78], [3.14, -9.77, 22.72], [-3.03, -9.75, 22.71], [-1.55, -0.82, 19.94], [-3.07, -8.98, 19.9], [3.06, -8.91, 19.92], [-1.51, -11.54, 19.93], [-4.59, -11.58, 19.85]], "relaxed_positions_A": [[-3.06, -8.85, 6.52], [-1.53, -9.73, 8.64], [-3.07, -10.62, 9.8], [-3.07, -8.85, 10.94], [-1.53, -9.73, 13.1], [-3.06, -8.84, 15.28], [-3.05, -10.61, 16.42], [-1.51, -9.74, 17.55], [-4.6, -6.19, 6.52], [-3.07, -7.08, 8.64], [-4.6, -7.96, 9.8], [-4.6, -6.19, 10.94], [-3.06, -7.08, 13.1], [-4.59, -6.19, 15.27], [-4.6, -7.96, 16.43], [-3.06, -7.07, 17.57], [-6.13, -3.54, 6.52], [-4.6, -4.42, 8.64], [-6.13, -5.31, 9.8], [-6.13, -3.54, 10.94], [-4.6, -4.42, 13.1], [-6.13, -3.54, 15.27], [-6.13, -5.31, 16.42], [-4.6, -4.43, 17.55], [-7.66, -0.89, 6.52], [-6.13, -1.77, 8.64], [-7.66, -2.65, 9.8], [-7.66, -0.88, 10.94], [-6.13, -1.77, 13.1], [-7.66, -0.89, 15.28], [-7.66, -2.65, 16.43], [-6.12, -1.77, 17.55], [0.0, -8.85, 6.52], [1.53, -9.73, 8.64], [-0.0, -10.62, 9.8], [-0.0, -8.85, 10.94], [1.53, -9.73, 13.1], [0.0, -8.85, 15.27], [0.0, -10.62, 16.4], [1.53, -9.74, 17.54], [-1.53, -6.19, 6.52], [-0.0, -7.08, 8.64], [-1.53, -7.96, 9.8], [-1.53, -6.19, 10.94], [0.0, -7.08, 13.1], [-1.53, -6.19, 15.27], [-1.52, -7.96, 16.43], [0.01, -7.06, 17.54], [-3.06, -3.54, 6.52], [-1.53, -4.42, 8.64], [-3.07, -5.31, 9.8], [-3.07, -3.54, 10.94], [-1.53, -4.42, 13.1], [-3.06, -3.54, 15.27], [-3.06, -5.31, 16.42], [-1.53, -4.42, 17.57], [-4.6, -0.89, 6.52], [-3.07, -1.77, 8.64], [-4.6, -2.65, 9.8], [-4.6, -0.88, 10.94], [-3.06, -1.77, 13.1], [-4.59, -0.89, 15.27], [-4.59, -2.66, 16.42], [-3.07, -1.77, 17.54], [-1.53, -11.5, 6.52], [-0.0, -12.38, 8.64], [-6.13, -0.0, 9.8], [-1.53, -11.5, 10.94], [0.0, -12.38, 13.1], [-1.53, -11.5, 15.26], [-1.54, -13.27, 16.42], [0.0, -12.39, 17.53], [-6.13, -8.85, 6.52], [-4.6, -9.73, 8.64], [3.06, -10.62, 9.8], [3.06, -8.85, 10.94], [-4.6, -9.73, 13.1], [-6.12, -8.85, 15.27], [3.07, -10.61, 16.41], [-4.6, -9.74, 17.56], [1.53, -6.19, 6.52], [-6.13, -7.08, 8.64], [1.53, -7.96, 9.8], [1.53, -6.19, 10.94], [-6.13, -7.08, 13.1], [1.53, -6.19, 15.27], [1.53, -7.97, 16.41], [-6.15, -7.08, 17.54], [0.0, -3.54, 6.52], [1.53, -4.42, 8.64], [-0.0, -5.31, 9.8], [-0.0, -3.54, 10.94], [-7.66, -4.42, 13.1], [0.0, -3.53, 15.28], [-0.0, -5.3, 16.42], [-7.66, -4.43, 17.55], [-1.53, -0.89, 6.52], [-0.0, -1.77, 8.64], [-1.53, -2.65, 9.8], [-1.53, -0.88, 10.94], [0.0, -1.77, 13.1], [-1.52, -0.89, 15.28], [-1.53, -2.65, 16.43], [0.0, -1.77, 17.59], [1.53, -11.5, 6.52], [3.06, -12.38, 8.64], [-3.07, -0.0, 9.8], [1.53, -11.5, 10.94], [3.06, -12.38, 13.1], [1.54, -11.5, 15.26], [1.54, -13.27, 16.41], [3.08, -12.37, 17.54], [-4.6, -11.5, 6.52], [-3.07, -12.38, 8.64], [-0.0, -0.0, 9.8], [-4.6, -11.5, 10.94], [-3.06, -12.38, 13.1], [-4.59, -11.5, 15.27], [-9.19, -0.0, 16.43], [-3.07, -12.37, 17.54], [-4.61, -5.47, 29.46], [-2.08, -5.58, 28.8], [-7.13, -5.37, 28.79], [0.09, -7.37, 28.8], [-0.11, -3.57, 28.81], [-3.08, -5.46, 26.01], [-6.12, -5.46, 26.01], [-0.01, -6.97, 25.9], [-0.0, -3.95, 25.9], [-6.9, -3.26, 24.35], [2.29, -7.68, 24.36], [0.03, -8.51, 22.81], [0.01, -2.54, 22.8], [-1.41, -5.55, 22.8], [1.59, -5.54, 22.66], [0.1, -8.7, 19.88], [0.04, -3.59, 19.96], [-1.52, -6.19, 19.92], [-4.68, -6.22, 19.88], [1.58, -6.15, 19.82], [-0.01, -1.05, 29.46], [-6.68, -1.16, 28.8], [-2.53, -0.94, 28.79], [-4.51, -2.95, 28.8], [-0.11, -12.42, 28.81], [-7.68, -1.04, 26.01], [-1.52, -1.04, 26.01], [-4.6, -2.54, 25.9], [-0.0, -12.79, 25.9], [2.29, -12.1, 24.35], [-2.31, -3.25, 24.36], [-4.58, -3.84, 22.64], [0.0, -11.47, 22.61], [-6.2, -1.0, 22.66], [-2.96, -1.02, 22.65], [-6.13, -3.54, 19.92], [1.56, -11.54, 19.91], [-7.58, -0.8, 19.97], [-3.09, -3.47, 19.92], [-4.57, -0.89, 19.73], [-0.01, -9.89, 29.46], [2.51, -10.0, 28.8], [-2.53, -9.79, 28.79], [-4.51, -11.8, 28.8], [-4.7, -8.0, 28.81], [1.52, -9.89, 26.01], [-1.52, -9.88, 26.01], [-4.6, -11.39, 25.9], [-4.6, -8.37, 25.9], [-2.31, -7.68, 24.35], [-2.31, -12.1, 24.36], [-4.59, -12.64, 22.66], [-4.59, -6.88, 22.78], [3.1, -9.81, 22.71], [-3.08, -9.81, 22.72], [-1.55, -0.82, 19.96], [-3.05, -8.97, 19.91], [3.06, -8.9, 19.91], [-1.5, -11.53, 19.9], [-4.59, -11.56, 19.84]], "largest_force_eV_per_A": 0.025}, "notes_on_the_results": {"warnings": ["The joined cell has rearranged, moving an atom of Au in AuSn₄ by 2.3 Å, and another search could end elsewhere.", "Alone, the slab of AuSn₄ has rearranged, moving an atom of Au by 3.0 Å. Its bare levels are that slab's, and the work is measured against it."]}, "run_times": ["structure search with the learned potential PET-MAD and D3 (180 atoms): 291 s on 16 vCPUs (AMD EPYC).", "r²SCAN+rVV10 relaxation of a slab in our DFT code, 3 runs (60 to 180 atoms): 81 to 335 s each on 16 vCPUs (AMD EPYC).", "r²SCAN+rVV10 single point of a slab in our DFT code (180 atoms): 247 s on 60 vCPUs (AMD EPYC).", "r²SCAN+rVV10 single point of a slab in our DFT code, 2 runs (60 to 120 atoms): 101 to 212 s each on 16 vCPUs (AMD EPYC)."]}